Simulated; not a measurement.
{"material": "amorphous B₆₀Al₄₀ oxide", "nominal_atomic_percent": {"Al": 16.0, "B": 24.0, "O": 60.0}, "how_its_cells_were_made": "The learned potential PET-MAD-S 1.6 cooled 6 melts of about 100 atoms (starting temperature 3100 to 3600 K) at 84 to 99 K/ps, with its pressure corrected to DFT's, to 45% of their starting temperature, and then to 300 K in a few ps. VASP, in r²SCAN+rVV10 without spin, then relaxed each glass's atoms and volume at 0 K. Springs kept the hot anions from pairing. So fast a quench leaves more disorder than a real glass has, and the composition may really crystallise or unmix.", "cell": "Number 1 of 6. One cell's values scatter about the glass's.", "atoms_in_the_cell": {"Al": 16, "B": 24, "O": 60}, "structure": {"method": "A learned potential's quench, last relaxed in r²SCAN+rVV10 by our DFT code.", "cubic_cell_side_angstrom": 10.492, "positions_angstrom": {"Al": [[10.25, 7.19, 2.06], [4.08, 7.81, 7.01], [0.35, 10.26, 2.05], [7.69, 2.98, 6.36], [3.76, 4.79, 8.19], [9.59, 7.26, 4.87], [6.6, 8.82, 5.39], [2.73, 2.16, 6.48], [9.95, 9.22, 9.92], [2.68, 8.65, 1.99], [3.97, 8.36, 9.75], [8.71, 1.48, 0.82], [10.08, 4.11, 1.87], [9.42, 0.86, 7.9], [4.78, 7.64, 3.65], [9.18, 0.86, 4.7]], "B": [[9.3, 3.81, 4.18], [7.26, 0.25, 6.45], [8.24, 7.08, 6.96], [3.51, 5.34, 5.56], [7.78, 7.87, 0.47], [1.93, 6.75, 4.1], [7.52, 7.73, 2.84], [7.41, 3.26, 2.57], [4.25, 0.97, 4.5], [1.0, 5.24, 9.08], [1.3, 2.88, 4.06], [5.03, 10.36, 2.54], [4.92, 0.52, 0.02], [5.62, 5.06, 2.37], [1.56, 7.67, 9.03], [5.65, 4.58, 10.36], [6.59, 7.77, 8.77], [6.48, 2.25, 10.07], [9.2, 5.09, 6.35], [2.37, 10.04, 7.03], [10.17, 3.15, 9.67], [4.77, 3.33, 5.97], [0.14, 9.68, 6.08], [2.38, 0.98, 3.09]], "O": [[1.26, 9.23, 6.69], [0.73, 6.58, 9.01], [2.86, 7.53, 3.46], [8.82, 7.42, 3.2], [7.76, 2.02, 2.19], [3.56, 9.47, 6.89], [7.63, 0.07, 5.12], [6.64, 3.6, 10.34], [4.28, 10.04, 9.91], [1.54, 2.8, 5.36], [5.29, 0.58, 3.73], [6.21, 3.83, 2.75], [5.32, 6.03, 3.24], [10.14, 0.53, 6.22], [2.98, 0.48, 4.21], [2.15, 0.84, 7.37], [3.88, 3.31, 7.21], [7.59, 1.46, 10.01], [9.22, 9.78, 8.5], [6.97, 8.31, 9.96], [2.36, 5.82, 4.99], [9.34, 5.01, 4.98], [0.58, 6.86, 3.89], [6.11, 3.43, 6.12], [4.11, 4.25, 5.07], [10.1, 2.14, 8.81], [6.49, 9.77, 6.92], [2.13, 0.1, 2.05], [8.56, 4.12, 2.9], [5.27, 7.82, 8.45], [3.29, 7.75, 0.68], [3.88, 5.95, 6.77], [9.15, 7.95, 0.48], [5.01, 7.94, 5.42], [2.86, 7.61, 8.53], [5.23, 1.72, 9.9], [9.96, 8.93, 5.21], [10.41, 4.44, 9.4], [5.08, 4.99, 9.23], [7.86, 7.59, 5.77], [8.76, 2.66, 4.89], [7.82, 1.37, 7.13], [1.99, 2.29, 3.01], [7.11, 7.45, 1.58], [9.49, 6.42, 6.74], [0.16, 3.56, 3.54], [8.66, 4.18, 7.14], [10.13, 0.62, 3.32], [9.79, 0.07, 0.68], [7.55, 7.05, 8.1], [0.1, 5.64, 1.46], [1.11, 8.82, 9.59], [5.31, 0.49, 1.39], [6.64, 8.37, 3.64], [5.35, 5.23, 1.03], [2.18, 4.67, 8.84], [0.82, 8.58, 1.94], [4.29, 1.86, 5.52], [9.89, 2.88, 0.59], [4.4, 9.14, 2.65]]}}, "density": {"method": "The volume that VASP's r²SCAN+rVV10 gave after the learned potential's quench.", "known_error": "It was 4% from the measured density (root mean square) in 45 oxide glasses and dense films.", "g_per_cm3": 2.37}, "thermal_conductivity": {"method": "Calculated by the harmonic theory of Allen and Feldman, in r²SCAN+rVV10 without spin, by our plane-wave PAW DFT code. That relaxed the cell's atoms again at its volume, to 0.003 eV/Å, and found its force constants by perturbation theory, at 500 eV and Γ. They were interpolated to 4×4×4 wavevectors, with the long-ranged forces of the Born charges. A mode's diffusivity sums its couplings to the others by the heat flux, and we gave that sum's delta function a Gaussian's standard deviation of 1.8 meV, which is four spacings of the lower half of the modes. The modes have Bose–Einstein statistics, and the structure is frozen at every temperature. Anharmonicity, the long free paths of sound waves, any electrons' heat and a film's interfaces are left out.", "known_error": "It usually reads low, and it failed its check on films. For about 55 bulk oxide glasses at room temperature, it gave a median 0.8 of the measured value, and 0.65 to 1.1 for eight in ten. About a quarter of those were measured as diffusivities, which we multiplied by our own heat capacities. For 19 oxide and nitride films the median was 0.8 too, but that range was 0.5 to 1.6, and it predicted the changes between one laboratory's films no better than assuming none. In–Zn and In–Ga–Zn oxides read 0.45 to 0.75, and no oxide of Hf or Zr could be checked. Other temperatures are nearly unchecked, and the cold values can be much lower still, as Si₃N₄'s was at 100 K.", "at_300_k_w_per_m_k": 0.798, "along_x_y_and_z_at_300_k_w_per_m_k": [0.805, 0.812, 0.777], "by_temperature_w_per_m_k": {"100 K": 0.365, "150 K": 0.519, "200 K": 0.637, "250 K": 0.727, "300 K": 0.798, "400 K": 0.9, "500 K": 0.968, "600 K": 1.02}}, "dielectric_response": {"method": "Perturbation theory in r²SCAN+rVV10 by our DFT code, on a shifted 2×2×2 mesh, with the ions' part from the harmonic modes at Γ. One soft mode can dominate that part in a cell.", "known_error": "These weren't themselves checked against measurements. In 356 oxide cells both constants were a median 2% above those of a method in VASP, whose static constant erred by about 25% against measured oxides. That one was 1.6 to 1.8 times too high for five of nine films with much La or Zr, and only 0.4 to 0.6 of the four highest measured constants, those of Nb₂O₅, SrTa₂O₆, LaLuO₃ and a bismuth borate.", "electronic_dielectric_constant": 2.42, "static_dielectric_constant": 5.23, "mean_born_charges_e": {"Al": 2.76, "B": 2.22, "O": -1.62}}, "run_times": ["r²SCAN+rVV10 relaxation, perturbation theory with a field and Allen–Feldman sums in our DFT code (100 atoms): 330 s on 16 vCPUs (AMD EPYC)."]}